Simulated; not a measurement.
{"title": "Selective deposition: binding and first reactions of MoCl₅ [molybdenum pentachloride] on Ru(0001), with a full layer of H in fcc hollows", "notation": "A star marks what is bound to the surface.", "series": [{"series": "Selective deposition: MoCl₅ [molybdenum pentachloride] on each surface", "what_changes": "the surface"}, {"series": "Selective deposition: each precursor on Ru(0001), with a full layer of H in fcc hollows", "what_changes": "the precursor"}], "method": {"slab": "The slab was cut from the bulk crystal, with 4 atomic layers. The lowest 2 are held at the bulk's places. For this record DFT relaxed all but the 32 held atoms of the slab's 80 (Ru₆₄H₁₆), in a periodic cell of 10.79 by 10.79 Å at 120° (1.01 nm²) that is 27.5 Å high.", "dft": "Plane-wave PAW DFT, with a cutoff of 510 eV (around which the plane waves fade out), a 3×3 mesh of k-points shifted from Γ by 0.5 and 0.5 of a step, Gaussian smearing of 0.2 eV and a dipole correction. Each gas is one molecule in a box, at the same cutoff. Structures were converged on r²SCAN+rVV10's own forces, to 0.03 eV/Å unless a doubt says otherwise, by our optimiser, in which a learned potential only chooses the next point. Each energy is then a single point with a search for lower electronic states, magnetic ones included. The values in optB88-vdW, rev-vdW-DF2 and RPBE are such single points on r²SCAN+rVV10's structures, and not those methods' own minima or saddles. RPBE has no dispersion term, so can put a state that dispersion binds, as it does a large adsorbed molecule, far too high.", "search_for_poses": "Poses of the whole molecule were proposed by the learned potential PET-MAD-S 1.6.0 and another learned potential, from 208 starts and by brief heating. DFT relaxed 6 of the lowest. The bound state is the lowest that stayed whole, of those and of the reactions' own starts, and a lower one may exist.", "search_for_reactions": "The sorts of reaction were chosen by rule, from the molecule's groups and the face's sites. Each was searched with the potential PET-MAD (PET-MAD-S 1.6, learned from r²SCAN without spin), with D3(BJ) added, from many docked starts at a few sites of each kind and from the lowest poses, by climbing from half-made bonds and by driving them. DFT followed the likeliest paths of the likeliest sorts, going by their tops and by how firmly their products are held. A product is its own path's, and a lower one may lie at another site. A saddle has a negative curvature in DFT, and was followed down on both sides. No barrier was searched for between the gas, the bound state and a path's own start. A lower path, or another reaction altogether, may exist.", "warnings": "The optimiser's points go through the program's interface for dynamics, which can warn of a trajectory's energy whenever the search jumps to an unrelated structure. A real change of electronic state at a given structure shows against its single point, and is then listed as a doubt.", "states": "All of these are r²SCAN+rVV10's, unless a key names another method. An atom's number is its place in the cell, and a bonded neighbour is any atom within about 1.3 times the sum of the covalent radii, which at a saddle can be a mere contact. Energies count from the surface before the step, with any arriving gas far away. An imaginary wavenumber is from DFT's curvature along a direction that the optimiser's model gave, so its size is a lower limit. Atoms' moments are Hirshfeld's. Where a molecule has no bound empty level, its LUMO is a state of its box. A d band's centre is taken from 10 eV below the Fermi level to 5 eV above. The dipole is the whole cell's, and is positive where its positive end is on top. Lists of vibrations hold the other atoms still, and so can give a smaller imaginary one. Positions are those of the molecule and the atoms that hold it, with the vacuum along +z."}, "known_errors": ["This method's transition states missed our check against measurements: r²SCAN+rVV10 put 18 of 19, mostly of small molecules on silicon and metals, lower against the gas than experiments do, and was off by 0.38 eV on average (76% of their mean size, or 3.7 decades in a rate at 250 °C), and rev-vdW-DF2 by 0.30 eV (59%). A second check judged r²SCAN+rVV10's mean errors by pass marks that we fixed beforehand. Its measurements are mostly of small molecules, and its desorptions mostly of weakly bound ones, near 200 K. The 55 free-energy barriers to desorption from metals were 22% off, mostly too high, which passes, but is no better than guessing one value for all (rev-vdW-DF2 was 30% off, mostly too low, and misses). Without Au and Ag r²SCAN+rVV10's error is 32%, which would miss. The 31 on bare oxides and graphite were 18% off, which passes (rev-vdW-DF2 was 29% off, and misses). The 20 prefactors of desorption were 1.5 decades off, mostly too high, which only just passes, but is no better than guessing one value for all. The 16 free-energy barriers to a first reaction on metals were 26% off, mostly too low, which misses (rev-vdW-DF2 was 26% off, mostly too low, and misses). The 14 free-energy barriers to a layer's decomposition on metals were 51% off, mostly too high, which misses, and is no better than guessing one value for all (rev-vdW-DF2 was 50% off, and misses). The worst was four times too high, in a perfect layer that left its fragments no free site, and 3 more layers gave no value. The 10 chances that a precursor reacts at a collision were 4.2 decades off, too high in 8, which misses, and is no better than guessing one value for all (rev-vdW-DF2 was 4.0 decades off, too high in 8, and misses). About half of those references are our estimates from the dose that saturates a face, whereas the calculation is for its best site. The 12 chances that H₂ or CH₄ reacts at a collision with a metal were 1.6 decades off, too high in 12, which passes (rev-vdW-DF2 was 1.0 decades off, too high in 10, and passes). The 43 full layers' densities were 27% off, which misses. On metals the outcome was right for 42 of 43 molecules that react on heating, and 18 of 27 that leave whole, which misses. Another 5 of its slowest cases hadn't ended. No rate was checked for a precursor of Mo, Ru or Hf, on a native oxide, or for any precursor on a layer.", "In r²SCAN+rVV10, 39 bound states moved by 0.02 eV on average (1% of the binding), and by 0.2 eV at most. The tops of 34 fastest reactions moved by 0.11 eV (11% of the barrier): four were lower by 0.1 to 0.5 eV, and three were higher, the worst by 0.8 and 1.2 eV. Once a slower reaction's top fell by 0.5 eV, which made it the fastest. Both searches share their potentials and their rules for sites, so they can miss the same path.", "Outside the rates, energies are electronic ones, extrapolated to no smearing, with no zero-point, thermal or entropy terms and no spin–orbit coupling. They hold for this slab and coverage, and the slab's size wasn't varied for this case.", "The face is one ideal slab, without steps, defects or impurities other than any that its description names, and it carries one such molecule in each cell.", "These are calculated steps on ideal slabs, and no forecast of whether or where a film grows, even where the methods agree. A rule that we built on such steps called 22 of 50 published cases of selective deposition rightly (44%), where always saying “no selectivity” gets 25."], "doubts": ["A ligand's leaving with one of the face's H wasn't among the sorts that were searched, and its top might be lower.", "Some of these results are doubtful; see the notes after them."], "binding": {"value": {"quantity": "adsorption energy, which is negative where it binds. With its sign turned it's the barrier to desorption, if none lies in the way of adsorption", "eV": {"r²SCAN+rVV10": -0.83, "optB88-vdW": -0.78, "rev-vdW-DF2": -0.63, "RPBE": 0.26}, "agreement": "The slab's 3 methods with dispersion agree on the sign, and span 0.20 eV, or 24% of r²SCAN+rVV10's value. RPBE, without dispersion, has the opposite sign to r²SCAN+rVV10."}, "relaxed_poses_above_the_lowest_in_r²SCAN+rVV10_eV": "0.00, 0.01, 0.03, 0.03, 0.30, 0.30. These are the relaxations' own energies, before any search for a lower magnetic state.", "held_by": "its charge, as an ion, with no bond or hydrogen bond, going by distances", "shortest_distances_Å": {"its Cl to the face's Ru": 3.06}, "its_most_stretched_bond": "Mo–Cl, by 5%", "states": {"the surface alone": {"bonded_neighbours_Å": {"Ru62": "H66 1.87, H77 1.87, H65 1.87, 9 Ru at 2.62 to 2.70", "H77": "Ru57 1.87, Ru62 1.87, Ru58 1.87"}, "bader_charges_e": {"Ru62": 0.21, "H77": -0.25}, "work_function_eV": 5.07, "d_band_centres_from_the_fermi_level_eV": {"Ru62": -1.93}, "dipole_e_Å": 0.05}, "the free molecule": {"bonded_neighbours_Å": {"Mo81": "Cl86 2.22, Cl85 2.24, Cl82 2.24, Cl84 2.31, Cl83 2.31", "Cl83": "Mo81 2.31"}, "bader_charges_e": {"Mo81": 2.08, "Cl83": -0.46}, "moments_muB": {"molecule": 1.0, "Mo81": 0.79}, "homo_lumo_gap_eV": {"r²SCAN+rVV10": 0.49}}, "the bound molecule": {"bonded_neighbours_Å": {"Ru62": "H66 1.90, H65 1.90, H77 1.92, 9 Ru at 2.64 to 2.71", "H77": "Ru57 1.82, Ru58 1.82, Ru62 1.92", "Mo81": "Cl86 2.23, Cl82 2.25, Cl85 2.25, Cl84 2.30, Cl83 2.42", "Cl83": "Mo81 2.42"}, "bader_charges_e": {"Ru62": 0.27, "H77": -0.22, "Mo81": 1.97, "Cl83": -0.55, "sum over the atoms from the gas": -0.41}, "moments_muB": {"cell": 1.56, "Ru62": 0.0, "H77": 0.0, "Mo81": 1.25, "Cl83": 0.04}, "work_function_eV": 6.19, "dipole_e_Å": -0.57}}, "vibrations": {"method": "r²SCAN+rVV10, harmonic, with imaginary wavenumbers written as negative", "moving_atoms": "Cl5Mo", "zero_point_energy_less_the_reactants_eV": 0.0, "wavenumbers_per_cm": [429, 402, 372, 350, 247, 173, 159, 158, 143, 141, 81, 75, 42, 39, 34, 24, 19, -4]}, "positions_Å": "Ru57 -4.05 0.77 12.34; Ru58 -5.40 3.12 12.34; Ru62 -2.70 3.12 12.39; H77 -4.14 2.28 13.35; Mo81 -1.20 3.95 16.92; Cl82 0.33 2.61 15.96; Cl83 -2.87 3.00 15.44; Cl84 0.37 4.85 18.33; Cl85 -1.59 5.95 15.95; Cl86 -2.45 3.24 18.63"}, "reactions": [{"sort": "scission of its Mo–Cl bond", "equation": "MoCl₅ → MoCl₄* + Cl*", "reacting_bonds": {"where_the_path's_search_began": "with only the ligand brought to a RuH₃ bonded to nine Ru", "bonds_to_break": ["Mo81–Cl84"], "pairs_that_the_search_drew_together": ["Cl84–Ru53"]}, "outcome": "One saddle was found on the path. The product has a lower form, which a learned potential found and DFT relaxed, and the way to it wasn't calculated. The reaction energy is that form's.", "values": [{"quantity": "barrier, from the bound molecule to the highest saddle", "eV": {"r²SCAN+rVV10": 0.41, "optB88-vdW": 0.4, "rev-vdW-DF2": 0.39, "RPBE": 0.82}, "agreement": "The slab's 3 methods with dispersion span 0.02 eV, or 5% of r²SCAN+rVV10's value."}, {"quantity": "energy of the highest saddle, from the reactants apart", "eV": {"r²SCAN+rVV10": -0.43, "optB88-vdW": -0.38, "rev-vdW-DF2": -0.23, "RPBE": 1.08}, "agreement": "The slab's 3 methods with dispersion agree on the sign, and span 0.20 eV, or 47% of r²SCAN+rVV10's value. RPBE, without dispersion, has the opposite sign to r²SCAN+rVV10."}, {"quantity": "reaction energy with all the products on the surface, from the reactants apart", "eV": {"r²SCAN+rVV10": -1.15, "optB88-vdW": -0.81, "rev-vdW-DF2": -0.68, "RPBE": 0.58}, "agreement": "The slab's 3 methods with dispersion agree on the sign, and span 0.47 eV, or 41% of r²SCAN+rVV10's value. RPBE, without dispersion, has the opposite sign to r²SCAN+rVV10."}], "states": [{"state": "the path's start", "is": "a minimum", "energy_eV": -0.54, "lengths_Å": {"Mo81–Cl84": 2.54, "Cl84–Ru53": 2.65}, "bonded_neighbours_Å": {"Ru53": "H73 1.84, H76 1.93, 9 Ru at 2.61 to 2.76, Cl84 2.65", "Mo81": "H72 1.94, Cl82 2.24, Cl83 2.29, Cl85 2.32, Cl86 2.32, Cl84 2.54", "Cl84": "Mo81 2.54, Ru53 2.65, Ru52 2.65"}, "bader_charges_e": {"Ru53": 0.24, "Mo81": 1.9, "Cl84": -0.49, "sum over the atoms from the gas": -0.49}, "moments_muB": {"cell": 1.61, "Ru53": -0.02, "Mo81": 1.33, "Cl84": 0.02}, "work_function_eV": 5.96, "dipole_e_Å": -0.45, "other_bonds_since_the_reactants": "Ru52–Cl84 and H72–Mo81 formed, and Ru52–H72 and Ru53–H72 parted"}, {"state": "the saddle", "is": "a saddle", "energy_eV": -0.43, "lengths_Å": {"Mo81–Cl84": 2.74, "Cl84–Ru53": 2.53}, "imaginary_wavenumber_per_cm": 36, "bonded_neighbours_Å": {"Ru53": "H73 1.87, H76 1.92, Cl84 2.53, 9 Ru at 2.64 to 2.74", "Mo81": "H72 1.72, Cl82 2.24, Cl83 2.25, Cl85 2.30, Cl86 2.30, Cl84 2.74", "Cl84": "Ru52 2.53, Ru53 2.53, Mo81 2.74"}, "bader_charges_e": {"Ru53": 0.24, "Mo81": 1.9, "Cl84": -0.48, "sum over the atoms from the gas": -0.4}, "moments_muB": {"cell": 1.01, "Ru53": -0.01, "Mo81": 0.83, "Cl84": 0.0}, "work_function_eV": 5.7, "dipole_e_Å": -0.31, "other_bonds_since_the_reactants": "Ru52–Cl84 and H72–Mo81 formed, and Ru49–H72, Ru52–H72 and Ru53–H72 parted"}, {"state": "the path's end", "is": "a minimum", "energy_eV": -0.55, "lengths_Å": {"Mo81–Cl84": 3.6, "Cl84–Ru53": 2.5}, "bonded_neighbours_Å": {"Ru53": "H73 1.90, H76 1.90, Cl84 2.50, 9 Ru at 2.62 to 2.73", "Mo81": "H72 1.67, Cl83 2.23, Cl82 2.23, Cl85 2.29, Cl86 2.29", "Cl84": "Ru53 2.50, Ru52 2.50, Ru49 2.50"}, "bader_charges_e": {"Ru53": 0.25, "Mo81": 1.89, "Cl84": -0.45, "sum over the atoms from the gas": -0.38}, "moments_muB": {"cell": 1.05, "Ru53": 0.0, "Mo81": 0.84, "Cl84": 0.0}, "work_function_eV": 5.37, "dipole_e_Å": -0.12, "other_bonds_since_the_reactants": "Ru49–Cl84, Ru52–Cl84 and H72–Mo81 formed, and Ru49–H72, Ru52–H72 and Ru53–H72 parted"}, {"state": "the settled product", "bonded_neighbours_Å": {"Ru53": "H73 1.89, H76 1.90, Cl84 2.49, 9 Ru at 2.62 to 2.73", "Mo81": "H72 2.09, Cl85 2.25, Cl86 2.25, Cl82 2.26, Cl83 2.26", "Cl84": "Ru49 2.47, Ru52 2.48, Ru53 2.49"}, "bader_charges_e": {"Ru53": 0.25, "Mo81": 1.82, "Cl84": -0.42}, "moments_muB": {"cell": 1.93, "Ru53": 0.0, "Mo81": 1.53, "Cl84": 0.0}, "work_function_eV": 5.81, "dipole_e_Å": -0.37}], "vibrations_at_its_top": {"method": "r²SCAN+rVV10, harmonic, with imaginary wavenumbers written as negative", "moving_atoms": "HCl5Mo", "zero_point_energy_less_the_reactants_eV": 0.02, "wavenumbers_per_cm": [1529, 850, 830, 412, 400, 370, 336, 230, 185, 160, 158, 157, 111, 111, 93, 87, 66, 34, 27, 20, -32]}, "positions_Å": {"the saddle": "Ru52 2.70 -1.52 12.38; Ru53 4.02 0.76 12.38; H72 1.04 0.96 14.60; Mo81 1.33 0.79 16.29; Cl82 2.91 -0.11 17.60; Cl83 -0.20 1.67 17.68; Cl84 3.14 -0.26 14.52; Cl85 -0.03 -0.99 15.79; Cl86 2.18 2.86 15.79", "the settled product": "Ru49 1.38 0.75 12.35; Ru52 2.70 -1.54 12.36; Ru53 4.03 0.77 12.35; H72 -0.01 3.10 14.16; Mo81 0.05 3.11 16.26; Cl82 2.26 3.27 15.88; Cl83 0.10 3.11 18.52; Cl84 2.68 0.00 14.30; Cl85 -0.93 1.11 15.94; Cl86 -1.21 4.96 15.94"}}], "rates": {"about": "Rates are by transition-state theory, from each named method's energies on r²SCAN+rVV10's structures, with a value for each temperature. The spread is the range of the methods' logarithms. rev-vdW-DF2 and optB88-vdW are close kin, so their agreement shows little. Gases are ideal, with their translation, rigid rotation, symmetry number and spin. Calculated vibrations are r²SCAN+rVV10's harmonic ones, of the whole molecule and of the surface's light atoms that it engages. A small imaginary one counts as real, and any under 50 cm⁻¹ is raised to that. Every site is taken to cover 0.2 nm², to match the calculated one, to ignore its neighbours and to trap each molecule that strikes it while it's empty. Desorption follows from that by detailed balance. “At once” marks a constant over kT/h, about 10¹³ s⁻¹, where this theory fails and no spread is given. A reaction's rate is how fast an unreacted site is converted for good, if that were its only reaction. A product can fall back until its by-product leaves, or until a further step uses it up, which is assumed to take a second. Only the time that a site spends unreacted is counted, so a rate can exceed that step's. The rate includes the wait for a molecule, so it can't exceed the collisions, and methods that all reach that limit may still differ on the barrier. Tunnelling, other conformers and a weakly bound molecule's free gliding are left out, so the spread isn't the whole error. These are single steps on an ideal face, and not rates of growth.", "celsius": [150, 250, 350, 450], "gas_pressure_Pa": 10, "log10_collisions_with_a_site_per_second": [4.2, 4.1, 4.1, 4.1], "the_whole_molecule": {"vibrations": "calculated", "entropy_of_adsorption_J_per_mol_K_at_250_C_and_1_bar": -169, "desorption": {"log10_prefactor_per_second_at_250_C": 16.7, "arrhenius_activation_energy_eV_at_250_C": {"r²SCAN+rVV10": 0.72, "rev-vdW-DF2": 0.52, "optB88-vdW": 0.67}, "log10_rate_constant_per_second": {"r²SCAN+rVV10": [8.1, 9.8, 10.9, 11.7], "rev-vdW-DF2": [10.6, 11.8, 12.6, 13.1], "optB88-vdW": [8.7, 10.3, 11.3, 12.0], "spread": [2.5, 2.0, 1.7, 1.4]}}, "log10_share_of_sites_taken_if_it_did_not_react": {"r²SCAN+rVV10": [-3.9, -5.6, -6.8, -7.6], "rev-vdW-DF2": [-6.4, -7.6, -8.4, -9.0], "optB88-vdW": [-4.5, -6.1, -7.2, -7.9], "spread": [2.5, 2.0, 1.6, 1.4]}}, "reactions": [{"equation": "MoCl₅ → MoCl₄* + Cl*", "note": "By r²SCAN+rVV10 at 150 °C its product mostly falls back, so its rate rests on the assumed further step, and would be higher if that is quicker, as when its parts move apart on the metal or one of them desorbs.", "vibrations": "calculated", "over_its_transition_state_from_the_bound_molecule": {"log10_prefactor_per_second_at_250_C": 11.7, "arrhenius_activation_energy_eV_at_250_C": {"r²SCAN+rVV10": 0.42, "rev-vdW-DF2": 0.41, "optB88-vdW": 0.42}, "log10_rate_constant_per_second": {"r²SCAN+rVV10": [6.7, 7.6, 8.3, 8.7], "rev-vdW-DF2": [6.8, 7.8, 8.4, 8.8], "optB88-vdW": [6.7, 7.6, 8.3, 8.8], "spread": [0.1, 0.2, 0.1, 0.1]}}, "log10_reverse_rate_constant_per_second": {"r²SCAN+rVV10": [3.0, 4.7, 5.8, 6.6], "rev-vdW-DF2": [6.3, 7.4, 8.1, 8.6], "optB88-vdW": [6.4, 7.5, 8.1, 8.6], "spread": [3.4, 2.8, 2.3, 2.0]}, "log10_rate_of_first_reaching_its_product_per_site_per_second": {"r²SCAN+rVV10": [2.7, 2.0, 1.5, 1.2], "rev-vdW-DF2": [0.5, 0.1, -0.1, -0.2], "optB88-vdW": [2.2, 1.5, 1.1, 0.8], "spread": [2.2, 1.9, 1.6, 1.4]}, "log10_rate_per_site_per_second": {"r²SCAN+rVV10": [-0.3, -2.7, -4.3, -5.5], "rev-vdW-DF2": [-5.9, -7.2, -8.1, -8.7], "optB88-vdW": [-4.3, -5.9, -7.0, -7.8], "spread": [5.6, 4.5, 3.8, 3.2]}}]}, "notes_on_the_results": {"doubts": ["The bound molecule is an ion, with a Bader charge of -0.4 e and no bond to the face. Its periodic images repel it, so a lone one would bind more strongly."]}, "run_times": ["placing of the adsorbate's starts, by geometry alone: 3 s on 4 vCPUs (AMD EPYC).", "relaxations with a learned potential, and not DFT, 2 runs (86 atoms): 2 to 14 s each on one shared H100.", "anneals by molecular dynamics, and relaxations with a learned potential, and not DFT, 2 runs (86 atoms): 32 to 84 s each on one shared H100.", "search for poses with the learned potential PET-MAD-S 1.6.0 and D3 (86 atoms): 642 s on 16 vCPUs (AMD EPYC).", "r²SCAN+rVV10 relaxation, with the learned potential PET-MAD choosing the steps, 3 runs (80 atoms): 93 to 512 s each on 16 vCPUs (AMD EPYC, Intel Xeon).", "r²SCAN+rVV10 single point, with a search for lower electronic states, 3 runs (80 atoms): 535 to 1,937 s each on 16 vCPUs (AMD EPYC, Intel Xeon).", "r²SCAN+rVV10 relaxation of a molecule in the DFT code, with the learned potential PET-MAD choosing the steps (6 atoms): 102 s on 8 vCPUs (AMD EPYC).", "r²SCAN+rVV10 single point of a molecule in the DFT code, with a search for lower electronic states (6 atoms): 49 s on 8 vCPUs (AMD EPYC).", "r²SCAN+rVV10 relaxation, with the learned potential PET-MAD choosing the steps, 7 runs (86 atoms): 492 to 1,883 s each on 32 vCPUs (AMD EPYC, Intel Xeon).", "r²SCAN+rVV10 single point, with a search for lower electronic states, 5 runs (86 atoms): 287 to 1,448 s each on 32 vCPUs (AMD EPYC, Intel Xeon).", "search for the step's paths with the learned potential PET-MAD and D3(BJ) (86 atoms): 4,149 s on 16 vCPUs (AMD EPYC).", "r²SCAN+rVV10 search for saddles and their ends in the DFT code, with the learned potential PET-MAD choosing the steps (86 atoms): 5,177 s on 32 vCPUs (AMD EPYC).", "rev-vdW-DF2 single point, with a search for lower electronic states, 2 runs (86 atoms): 194 to 217 s each on 32 vCPUs (AMD EPYC).", "optB88-vdW single point, with a search for lower electronic states, 2 runs (86 atoms): 303 to 391 s each on 32 vCPUs (Intel Xeon).", "RPBE single point, with a search for lower electronic states, 2 runs (86 atoms): 435 to 459 s each on 32 vCPUs (Intel Xeon).", "rev-vdW-DF2 single point of a molecule in the DFT code, with a search for lower electronic states (6 atoms): 35 s on 8 vCPUs (AMD EPYC).", "optB88-vdW single point of a molecule in the DFT code, with a search for lower electronic states (6 atoms): 52 s on 8 vCPUs (AMD EPYC).", "RPBE single point of a molecule in the DFT code, with a search for lower electronic states (6 atoms): 34 s on 8 vCPUs (Intel Xeon).", "rev-vdW-DF2 single point, with a search for lower electronic states (80 atoms): 635 s on 16 vCPUs (Intel Xeon).", "optB88-vdW single point, with a search for lower electronic states (80 atoms): 246 s on 16 vCPUs (AMD EPYC).", "RPBE single point, with a search for lower electronic states (80 atoms): 265 s on 16 vCPUs (AMD EPYC).", "rev-vdW-DF2 single points on 3 structures in the DFT code, with a search for lower electronic states (86 atoms): 447 s on 32 vCPUs (AMD EPYC).", "optB88-vdW single points on 3 structures in the DFT code, with a search for lower electronic states (86 atoms): 1,235 s on 32 vCPUs (Intel Xeon).", "RPBE single points on 3 structures in the DFT code, with a search for lower electronic states (86 atoms): 1,837 s on 32 vCPUs (Intel Xeon).", "r²SCAN+rVV10 force constants by finite differences in the DFT code, 3 runs (86 atoms): 1,764 to 8,952 s each on 32 vCPUs (AMD EPYC, Intel Xeon).", "r²SCAN+rVV10 force constants by finite differences in the DFT code (6 atoms): 429 s on 8 vCPUs (AMD EPYC).", "r²SCAN+rVV10 force constants by finite differences in the DFT code (80 atoms): 741 s on 16 vCPUs (Intel Xeon)."]}